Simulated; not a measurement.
{"formula": "Ba2RhIrSn4", "space_group": "Amm2", "property": "plasma frequency and Fermi velocity", "method": {"name": "r²SCAN", "program": "The DFT code and BoltzTraP2 26.3.1", "known_error": "In our tests on 28 metals, its plasma frequencies missed the measured ones by 13% in the median and were mostly too high, most of all in the magnets Fe and FeSn, at 1.7 and 2.6 times the measured."}, "notes": ["BoltzTraP2 interpolated the bands from 1060 irreducible k-points. The sums over the Fermi surface are at 300 K, without spin–orbit coupling. The plasma frequency is Drude's, unscreened. All electrons are taken to have one mean free path λ, which isn't calculated. Correlations that make electrons heavier are left out."], "structure": {"cell": {"a": 7.699, "b": 4.391, "c": 12.701}, "sites": [["Ba", "2a", 0, 0, 0], ["Ba", "2b", 0.5, 0, 0.104], ["Rh", "2a", 0, 0, 0.2695], ["Ir", "2b", 0.5, 0, 0.8341], ["Sn", "4c", 0.1976, 0, 0.7188], ["Sn", "4c", 0.3012, 0, 0.3831]], "relaxed_in": "r²SCAN", "starting_structure": "a calculated one from the Open Quantum Materials Database"}, "values": {"plasma_frequency_eV": 3.83, "rms_fermi_velocity_1e5_m_per_s": 5.92, "resistivity_times_mean_free_path_1e-16_ohm_m2": 20.8, "lowest_plasma_frequency_eV": 2.82, "highest_plasma_frequency_eV": 4.68, "resistivity_times_mean_free_path_along_best_axis_1e-16_ohm_m2": 14.5, "resistivity_times_mean_free_path_along_worst_axis_1e-16_ohm_m2": 32.6}, "ground_state": {"method": "r²SCAN", "program": "dft", "energy_above_hull_meV_per_atom": 2, "magnetic_order": "none"}, "notes_on_the_results": {"notes": ["The plasma frequency is 4.68 eV along b, 3.76 along a and 2.82 along c, with a root mean square of 3.83. On their own k-mesh, these sums have 0.43 states per eV and atom at the Fermi level.", "The resistivity times λ is 14.5 × 10⁻¹⁶ Ω m² along b, 22.4 along a and 32.6 along c, with a harmonic mean of 20.8."]}, "run_times": {"this_property": ["r²SCAN single point with band energies (8 atoms, 225 k-points, bands at 83 k-points): 36 s on 4 vCPUs (AMD EPYC).", "r²SCAN single point with band energies, 6 runs (8 atoms, 225 k-points): from 14 s (bands at 320 k-points) to 44 s (bands at 1,060 k-points) on 16 vCPUs (AMD EPYC), summing to 2.5 min.", "BoltzTraP2, band interpolation and Boltzmann transport, 4 runs (8 atoms, 5 bands): from 4 s (83 irreducible k-points) to 9 s (1,060 irreducible k-points) on 4 vCPUs (AMD EPYC), summing to 23 s.", "Together these used 45 vCPU-minutes."]}}